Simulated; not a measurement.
{"material": "amorphous Zn₆₉Ga₂₀Sn₁₁ oxide", "family": "amorphous oxide semiconductors", "design": {"base": "Zn", "second": "Sn", "second_percent": 11, "third": "Ga", "third_percent": 20, "fourth": null, "fourth_percent": 0}, "nominal_atomic_percent": {"Ga": 9.05, "O": 54.75, "Sn": 4.98, "Zn": 31.22}, "method": "The learned potential PET-MAD-S 1.6 cooled 6 melts of about 100 atoms (starting temperature 2900 to 3300 K) at 64 to 73 K/ps, with its pressure corrected to DFT's, to 45% of their starting temperature, and then to 300 K in a few ps. r²SCAN+rVV10 then relaxed each glass's atoms and volume at 0 K. Springs kept the hot anions from pairing. So fast a quench leaves more disorder than a real glass has, and the composition may really crystallise or unmix. VASP then calculated the cells in r²SCAN+rVV10 at one k-point, without spin. A cell counts as relaxed if no force is over 0.15 eV/Å. A learned potential proposes how the ions follow a strain or a field, and directions in which it slides are pinned. That can leave one cell's modulus a fifth too high. The moduli are Voigt's averages, an upper bound. Neighbours are counted within 1.32 times the cation's usual distance to its three nearest anions, and their means are over the cations. The mean bond length averages each kind of bond's median. The formation energy is from the elements' crystals and molecules, whose runs had their own cutoff and k-meshes, with no correction. The electrons' responses are plain r²SCAN's. ε∞ is from our DFT code, by perturbation theory on a 3×3×3 mesh, with the cells as VASP had relaxed them. The ions' part of κ is VASP's, with Born charges from a finite field at one k-point. The spectrum is VASP's, of independent electrons on a 3×3×3 mesh, with the empty bands raised by HSE06's shift. Tauc's line is fitted where α is 30,000 to 200,000 per cm, and no gap is given where it ends well below the cells' lowest transitions. The index is at 633 nm, from our DFT code's ε∞, with that spectrum's dispersion.", "check_against_measurements": {"summary": "Against measurements on dense films and bulk glasses of oxides and oxynitrides, this method's mean error, and its root-mean-square error in a change, were: density 1% low and 5% (45 cases); Young's modulus 18% low and 21% (29 cases); index 1% high and 3% (34 cases); dielectric constant κ 3% low and 37% (76 cases); Tauc gap 13% low and 23% (31 cases, and 1 with no value). Over amorphous materials of all sorts, they were 1% high and 2% for 50 bond lengths, and 1% high and 13% for 53 coordination numbers. No formation energy or thermal conductivity was compared. Those cases had ε∞ from VASP's finite field at one k-point, so the index and κ with our DFT code's ε∞ haven't been compared with measurements.", "properties": {"density": {"bar": "met", "least_change_taken_as_resolved": "12%"}, "Young's modulus": {"bar": "missed, with an error in a change of 21% (23% among films), against a bar of 11% and 64% for predicting no change", "least_change_taken_as_resolved": "26%"}, "refractive index": {"bar": "missed, with an error in a change of 4.1% among films, against a bar of 3.5% and 19% for predicting no change", "least_change_taken_as_resolved": "7%"}, "dielectric constant κ": {"bar": "missed, with an error in a change of 37% (45% among films), against a bar of 15% and 90% for predicting no change", "least_change_taken_as_resolved": "57%"}, "mean bond length": {"bar": "missed, with an error in a change of 2.7% among films, against a bar of 2% and 22% for predicting no change", "least_change_taken_as_resolved": "4%"}, "mean coordination number": {"bar": "missed, with an error in a change of 13% (15% among films), against a bar of 10% and 69% for predicting no change", "least_change_taken_as_resolved": "17%"}}}, "density_g_per_cm3": {"mean": 5.746, "standard_error": 0.04, "cells": 6}, "youngs_modulus_gpa": {"mean": 103.016, "standard_error": 2.232, "cells": 6}, "refractive_index": {"mean": 2.082, "standard_error": 0.01, "cells": 4}, "static_dielectric_constant": {"mean": 13.855, "standard_error": 0.372, "cells": 4}, "mean_coordination": {"mean": 4.504, "standard_error": 0.023, "cells": 6}, "mean_bond_length_angstrom": {"mean": 1.984, "standard_error": 0.002, "cells": 6}, "formation_energy_ev_per_atom": {"mean": -1.688, "standard_error": 0.006, "cells": 6}, "reuss_lower_bound_on_youngs_modulus_gpa": 92.508, "neighbours": {"Ga": {"O": {"number": 4.315, "median_distance_angstrom": 1.875}}, "O": {"Ga": {"number": 0.708, "median_distance_angstrom": 1.875}, "Sn": {"number": 0.532, "median_distance_angstrom": 2.06}, "Zn": {"number": 2.483, "median_distance_angstrom": 1.999}}, "Sn": {"O": {"number": 5.833, "median_distance_angstrom": 2.06}}, "Zn": {"O": {"number": 4.346, "median_distance_angstrom": 1.999}}}, "notes_on_the_results": {"remarks": ["HSE06's highest filled and lowest empty levels at Γ, which may be a defect's, lie 2.58, 2.53, 2.46, 2.27 eV apart in the cells. It puts the six levels on each side of the gap 1.25 eV further apart, on average, than r²SCAN does.", "No Tauc gap is given, since the fitted line ends below the cells' lowest transitions.", "The cells' own indices are 2.066, 2.069, 2.108, 2.082, and those cells' mean density is 5.735 g/cm³."]}, "run_times": ["r²SCAN response to a field in our DFT code, 4 runs (97 to 104 atoms): 28 to 40 s each on one H100."]}